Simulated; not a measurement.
{"formula": "ScPt5", "space_group": "P-62m", "property": "Bader charges", "method": {"name": "r²SCAN, with Bader's analysis of the density", "program": "our DFT code", "known_error": "In our tests on over 100 crystals, our DFT code's and VASP's mean charges of an element differed by 0.01 e in the median, and by about 0.3 e at most, in perchlorates, where our DFT code's match a calculation with all the electrons."}, "notes": ["Sites are numbered by element in the order of the structure's list, and are given only where an element's atoms differ by 0.05 e or more.", "A Bader charge is not an oxidation state: in a salt it's usually smaller, and in an alloy it also counts how the atoms share the space.", "Our own script averages the atoms' charges, and gives any maximum of the density on a bond between two like atoms of a non-metal or metalloid to those atoms.", "Electrons between the atoms, as in an electride, count as an atom's unless the density has a maximum there.", "The values leave out spin–orbit coupling."], "caution": "The crystal's structure or ground state is in some doubt; see the notes after the results.", "structure": {"cell": {"a": 4.899, "c": 4.562}, "sites": [["Sc", "1a", 0, 0, 0], ["Pt", "2c", "1/3", "2/3", 0], ["Pt", "3g", 0.3466, 0, 0.5]], "relaxed_in": "r²SCAN", "starting_structure": "a calculated one from the Alexandria database"}, "values": {"mean_charges_e": {"Sc": 1.72, "Pt": -0.34}, "charges_of_unlike_sites_e": {"Pt1": -0.42, "Pt2": -0.29}, "mean_basin_volumes_Å3": {"Sc": 9.3, "Pt": 17.1}}, "ground_state": {"method": "r²SCAN", "program": "our DFT code", "energy_above_hull_meV_per_atom": 95, "magnetic_order": "none"}, "notes_on_the_results": {"notes": ["The remaining notes are on the crystal's structure and ground state.", "Another structure of this formula, one from Alexandria in space group Cmmm, lies 89 meV per atom below the crystal."]}, "run_times": {"this_property": ["Our DFT code, r²SCAN single point with Bader charges (6 atoms, 1,100 k-points): 31 s on 4 vCPUs (Intel Xeon)."]}}